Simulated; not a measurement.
{"formula": "Tl2BiCuCl6", "space_group": "I4mm", "property": "refractive index and optical absorption", "method": {"name": "r²SCAN with spin–orbit coupling, by independent particles, with the shift that would give HSE06's gap without the coupling, and without excitons, local fields or phonons", "program": "dft", "known_error": "In our tests it missed 15 measured gaps of compounds of Tl, Pb or Bi by 0.4 eV on average, mostly too low, and eight refractive indices were 4% too high."}, "notes": ["Each transition is smeared by 0.1 eV, which limits how well an onset is placed.", "In our tests on five halides of Tl or Pb, HSE06's gap with the coupling was 0.4 to 1.0 eV narrower than the measured one.", "The remaining notes are on the crystal's structure and ground state.", "r²SCAN binds monovalent Cu in halides too weakly against divalent Cu and the metal, by 0.3 to 0.5 eV for each Cu atom in our tests against measurement. So it makes the real CuCl, CuBr and CuI unstable, and halides with less Cu too stable.", "r²SCAN+rVV10 puts Cu's and Ag's filled d levels too high, so such a compound's gap is typically 1 to 2 eV too narrow, and can close.", "With spin–orbit coupling a gap in r²SCAN+rVV10 is usually too narrow, so it needn't be nearer the real one than the gap without."], "caution": "The crystal's structure or ground state is in some doubt; see the notes after the results.", "structure": {"cell": {"a": 7.251, "c": 10.286}, "sites": [["Tl", "4b", 0, 0.5, 0], ["Bi", "2a", 0, 0, 0.2252], ["Cu", "2a", 0, 0, 0.7261], ["Cl", "2a", 0, 0, 0.4854], ["Cl", "2a", 0, 0, 0.962], ["Cl", "8c", 0.2375, 0.2375, 0.719]], "relaxed_in": "r²SCAN+rVV10", "starting_structure": "a calculated one from the Alexandria database"}, "values": {"refractive_index_at_long_wavelengths": 2.42, "electronic_permittivity": 5.83, "refractive_index_at_589_nm": 3.06, "refractive_index_at_589_nm_by_polarisation": {"across c": 3.07, "along c": 3.04}, "birefringence_at_long_wavelengths": 0.009, "birefringence_at_589_nm": 0.021, "abbe_number": null, "onset_of_direct_absorption_at_1_per_μm_eV": 2.15, "onset_above_band_gap_eV": 0.45, "onset_of_direct_absorption_at_10_per_μm_eV": 2.34, "direct_absorption_at_589_nm_per_μm": 0, "efficiency_of_an_ideal_solar_cell_0.5_μm_thick_by_direct_absorption_percent": 14.4}, "ground_state": {"method": "r²SCAN+rVV10", "program": "dft", "energy_above_hull_meV_per_atom": 54, "magnetic_order": "none"}, "notes_on_the_results": {"notes": ["Every transition is moved up by 0.91 eV, which without the coupling would make the least direct gap 2.81 eV, as in HSE06. The coupling narrows r²SCAN's least direct gap by 0.66 eV, to 1.24 eV, which the shift makes 2.15 eV. It narrows r²SCAN's band gap by 0.37 eV, and the same change turns the 2.07 eV in HSE06 into 1.70 eV.", "Up to 9 eV, the mean ε₂, smoothed by 0.1 eV, has 5 peaks, of which the lowest in energy and the most prominent are 11 at 2.7 eV, 4.7 at 4.3 eV, 5.7 at 6.4 eV and 6.1 at 7.8 eV.", "The mean index rises by 0.7780 from 656 to 486 nm, for an Abbe number of 2.7, which doesn't count, since the crystal absorbs at or near those wavelengths.", "Sunlight (AM1.5G) offers 22.5 mA/cm² above the band gap of 1.70 eV, of which a film 500 nm thick on a mirror, with no reflection at its front, absorbs 11.3 by direct transitions. With only the radiative loss of a perfect absorber with that gap, a film's efficiency would be 14.4%. With so indirect a gap a real film also absorbs with a phonon's help, as silicon does, and could be far more efficient.", "Without the coupling, by the same functional and shift, absorption would reach 1 per μm at 2.90 eV, which is 0.83 eV above its band gap of 2.07 eV; the index at 589 nm would be 2.49; a film's efficiency would be 4.0%.", "HSE06's own gap with the coupling is 1.54 eV, where this spectrum takes 1.70.", "The remaining notes are on the crystal's structure and ground state.", "The crystal's relaxation moved far from the starting structure."]}, "run_times": {"this_property": ["r²SCAN single point, 2 runs (10 atoms): 13 s (75 k-points) and 17 s (5×5×5 k-mesh) on 4 vCPUs (Intel Xeon).", "r²SCAN single point with band energies, 2 runs (10 atoms, 75 k-points): 17 s (bands at 44 k-points) and 29 s (bands at 35 k-points) on 4 vCPUs (Intel Xeon).", "HSE06 single point with band energies (10 atoms, 75 k-points, bands at 5 k-points): 69 s on 16 vCPUs (Intel Xeon).", "r²SCAN+SOC single point with band energies (10 atoms, 75 k-points, with a search for the band edges over many further k-points): 39 s on 16 vCPUs (Intel Xeon).", "r²SCAN+SOC single point with independent-particle optics (10 atoms, 6×6×6 k-mesh, 18×18×18 k-mesh for the optics, 200 bands): 10 min on 16 vCPUs (Intel Xeon).", "r²SCAN single point with independent-particle optics (10 atoms, 6×6×6 k-mesh, 18×18×18 k-mesh for the optics, 100 bands): 2.0 min on 16 vCPUs (Intel Xeon).", "r²SCAN single point with independent-particle optics (10 atoms, 75 k-points, 100 bands, k·p interpolation between the k-points): 71 s on 4 vCPUs (Intel Xeon).", "Together these used 3.8 vCPU-hours."]}}